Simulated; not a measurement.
{"formula": "PtO2", "space_group": "P6_3mc", "property": "self-trapping of a carrier as a small polaron", "of": {"carrier": "hole"}, "method": {"name": "r²SCAN+rVV10 supercell at one k-point, searched from several distortions in PBEsol, with the carrier's self-interaction avoided by taking its energy from an orbital of the distorted, neutral cell and its forces from a run with a twentieth of it", "program": "VASP 6.6.1, with our DFT code for the permittivities", "known_error": "In 34 cases in oxides and halides, of which only three were free holes, it agreed with measurement on whether a carrier traps itself."}, "notes": ["The values leave out spin–orbit coupling.", "The remaining notes are on the crystal's structure and ground state.", "In our tests on compounds of Rh, Ir, Pd, Pt or Au with oxygen or a halogen, the gap in r²SCAN+rVV10 was typically 30 to 50% narrower than HSE06's, which may itself be too wide."], "caution": "Some of these results are doubtful; see the notes after them.", "values": {"trapping_energy_eV": 0.0}, "structure": {"cell": {"a": 3.118, "c": 8.246}, "sites": [["Pt", "2b", "1/3", "2/3", 0], ["O", "2a", 0, 0, 0.1133], ["O", "2b", "1/3", "2/3", 0.387]], "relaxed_in": "r²SCAN+rVV10", "starting_structure": "a calculated one from the Materials Project"}, "ground_state": {"method": "r²SCAN+rVV10", "program": "our DFT code", "energy_above_hull_meV_per_atom": 73, "magnetic_order": "none"}, "notes_on_the_results": {"notes": ["The supercell has 72 atoms, and its images lie 10.3 Å apart. In that cell, at one mean-value k-point, away from Γ, VASP relaxed six starting distortions with PBEsol, in which none bound the hole, and then the likeliest of them with r²SCAN+rVV10. In r²SCAN+rVV10, at that k-point, the undistorted cell's highest filled orbital is 68% on Pt and 32% on O, counting only what lies within spheres about the atoms.", "No self-trapped hole was found. From the likeliest starting structure it spread too far to count as localised in both functionals, even when the forces that it exerts on the atoms were artificially increased. So the trapping energy is given as 0. A large polaron, wider than the cell, isn't ruled out.", "A starting distortion around a single atom was calculated for Pt and O. Much of the valence-band top lies on Pt.", "The remaining notes are on the crystal's structure and ground state.", "The crystal lies 73 meV per atom above another structure of this formula, a measured one (COD 1530633) in space group Pnnm."]}, "run_times": {"this_property": ["Our DFT code, r²SCAN single point, 2 runs (6 atoms): 5 s (192 k-points) and 7 s (720 k-points) on 4 vCPUs (AMD EPYC).", "Our DFT code, r²SCAN single point with band energies, 3 runs (6 atoms, 192 k-points): from 6 s (bands at 30 k-points) to 8 s (bands at 89 k-points) on 4 vCPUs (AMD EPYC), summing to 20 s.", "Our DFT code, r²SCAN DFPT Γ-point phonons, permittivity and Born charges with their ground state (6 atoms, 324 k-points, further k-points of its own for the field's response): 71 s on 4 vCPUs (Intel Xeon).", "pydefect, finite-size charge corrections: 3 s on 4 vCPUs (AMD EPYC)."]}}